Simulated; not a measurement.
{"title": "Neutral ligand's displacement, on β-Si₃N₄(0001) with 6.0 NH₂ and 6.0 NH per nm²: a surface N displaces CO from Co(CO)₃(NO)", "sort": "neutral ligand's displacement", "process": "Steps of this sort occur in a precursor's half-cycle of atomic layer deposition. These molecules and this surface are one of many combinations that were calculated for comparison, and need not be a working process.", "equation": "Co(CO)₃(NO) → Co(CO)₂(NO)* + CO", "notation": "A star marks what is bound to the surface. CO is carbonyl and NO is nitrosyl.", "surface": "β-Si₃N₄(0001) with 6.0 NH₂ and 6.0 NH per nm²", "molecules": ["Co(CO)₃(NO), tricarbonyl(nitrosyl)cobalt", "CO, carbon monoxide"], "series": [{"series": "on several surfaces: a surface X displaces CO from Co(CO)₃(NO)", "what_changes": "the surface", "here": "β-Si₃N₄(0001) with 6.0 NH₂ and 6.0 NH per nm²"}, {"series": "on β-Si₃N₄(0001) with 6.0 NH₂ and 6.0 NH per nm²: a surface N displaces CO from a precursor of Co", "what_changes": "the rest of the precursor", "here": "Co(CO)₃(NO)"}], "method": {"slab": "The slab was cut from the bulk crystal, with five atomic planes. Its lowest layers are held at the bulk's places, and their cut bonds are capped with H. Its top was annealed with the learned potential PET-MAD-S 1.6, and r²SCAN+rVV10 then chose among several forms. The cell has r²SCAN+rVV10's own lattice constants. The crystal's own narrow channels run straight through the slab, to its held back. For this record DFT relaxed all but the 60 held atoms of the slab's 159 (Si₄₅N₆₉H₄₅), in a periodic cell of 13.16 by 13.16 Å at 120° (1.50 nm²) that is 27.5 Å high.", "dft": "Plane-wave PAW DFT in our DFT code, with a cutoff of 540 eV (around which the plane waves fade out), the Γ point alone, Gaussian smearing of 0.01 eV and a dipole correction. Each gas is one molecule in a box, at the same cutoff. Structures were converged on r²SCAN+rVV10's own forces, to 0.03 eV/Å unless a doubt says otherwise, by our optimiser, in which a learned potential only chooses the next point. Each energy is then a single point with a search for lower electronic states, magnetic ones included. The values in HSE06-D3(BJ), rev-vdW-DF2 and RPBE are such single points on r²SCAN+rVV10's structures, and not those methods' own minima or saddles. RPBE has no dispersion term, so can put a state that dispersion binds, as it does a large adsorbed molecule, far too high.", "search": "Paths were searched with the potential PET-MAD (PET-MAD-S 1.6, learned from r²SCAN without spin), with D3(BJ) added. From 12 choices of reacting atoms it relaxed 288 poses with the bonds half made, tried to climb from 33 of them to saddles, and drove the bonds from 20 other starts, and found 32 paths, repeats included. The choices were of these sorts: at an NH₂ bonded to one Si; at an N atom bonded to three Si; at an NH bonded to two Si. A second learned potential made 167 further searches for saddles and relaxed 200 poses of the adsorbed gas. 8 of the lowest paths were then tried in DFT. The record gives one that runs downhill from the gas if there is one, and otherwise the lowest, preferring those without side reactions. Each saddle has a negative curvature in DFT, and was followed down on both sides. A lower path, or another reaction altogether, may exist. Any barrier between the gas and the path's start wasn't searched for in DFT.", "zero_point_terms": "They are harmonic, from the vibrations of 13 atoms at and around the reacting bonds, with all the others held. Each is for r²SCAN+rVV10's own states, and needn't suit a method whose value is between others.", "warnings": "The optimiser's points go through the program's interface for dynamics, which can warn of a trajectory's energy whenever the search jumps to an unrelated structure. A real change of electronic state at a given structure shows against its single point, and is then listed as a doubt."}, "known_errors": ["This sort of step hasn't been checked against measurements. Where 17 of our saddles' energies from the gas were set against experiments, mostly for small molecules on silicon and metals, r²SCAN+rVV10 was off by 0.38 eV on average (70% of their mean size), and too low in 16. On the same structures the error was 0.30 eV (55%) in rev-vdW-DF2, 0.28 eV (51%) in RPBE.", "In 97 random steps of this kind, searched with one potential, a second search with twice the tries found a path more than 0.1 eV lower, or one with no barrier, in 16, where barriers averaged 0.9 eV. Three slower ones hadn't ended, and neither search can find a mechanism that wasn't among its routes.", "On our structures, mostly of non-metals, VASP's single points repeated 133 of r²SCAN+rVV10's barriers to 0.008 eV on average (1% of their mean size), and 159 reaction energies to 0.012 eV (1%). A finer k-mesh moved such values by under 0.01 eV on average (under 1%), and by 0.17 eV at most.", "Energies are electronic ones, extrapolated to no smearing, with no zero-point, thermal or entropy terms and no spin–orbit coupling. They hold for this slab and coverage, and the slab's size wasn't varied for this case."], "doubts": ["Some of these results are doubtful; see the notes after them."], "reacting_bonds": {"site_and_mechanism": "at an NH₂ bonded to one Si", "bonds_to_form": ["Co160–N134"], "bonds_to_break": ["Co160–C165"]}, "outcome": "One saddle was found on the path.", "values": [{"quantity": "barrier", "definition": "The energy of the saddle less that of the adsorbed complex. The path itself starts 0.81 eV above the latter, and no barrier between those two was calculated.", "eV": {"r²SCAN+rVV10": 1.1, "HSE06-D3(BJ)": 1.02, "rev-vdW-DF2": 1.06, "RPBE": 1.31}, "agreement": "The slab's 3 methods with dispersion span 0.08 eV, or 7% of r²SCAN+rVV10's value.", "zero_point_term_to_add_eV": {"r²SCAN+rVV10": -0.04}}, {"quantity": "saddle's energy from the gas", "definition": "The energy of the saddle less that of the reactants apart. It's negative where the saddle lies below the gas's level.", "eV": {"r²SCAN+rVV10": 0.67, "HSE06-D3(BJ)": 0.58, "rev-vdW-DF2": 0.74, "RPBE": 1.56}, "agreement": "The slab's 3 methods with dispersion agree on the sign, and span 0.16 eV, or 24% of r²SCAN+rVV10's value. RPBE, without dispersion, has the same sign as r²SCAN+rVV10.", "zero_point_term_to_add_eV": {"r²SCAN+rVV10": -0.03}}, {"quantity": "reverse barrier", "definition": "The energy of the saddle less that of the path's end.", "eV": {"r²SCAN+rVV10": 0.63, "HSE06-D3(BJ)": 0.75, "rev-vdW-DF2": 0.59, "RPBE": 0.53}, "agreement": "The slab's 3 methods with dispersion span 0.16 eV, or 25% of r²SCAN+rVV10's value.", "zero_point_term_to_add_eV": {"r²SCAN+rVV10": -0.03}}, {"quantity": "largest rise", "definition": "Each method's own largest rise from one state to a later one, between the reactants and the products, among the states that it calculated. In r²SCAN+rVV10 it's from the adsorbed complex to the saddle.", "eV": {"r²SCAN+rVV10": 1.1, "HSE06-D3(BJ)": 1.02, "rev-vdW-DF2": 1.06, "RPBE": 1.56}, "agreement": "The slab's 3 methods with dispersion span 0.08 eV, or 7% of r²SCAN+rVV10's value.", "zero_point_term_to_add_eV": {"r²SCAN+rVV10": -0.04}}, {"quantity": "adsorption energy", "definition": "The energy of the adsorbed complex less that of the reactants apart. It's negative where the gas binds, before it reacts. Only places near the reacting sites were searched.", "eV": {"r²SCAN+rVV10": -0.43, "HSE06-D3(BJ)": -0.44, "rev-vdW-DF2": -0.33, "RPBE": 0.25}, "agreement": "The slab's 3 methods with dispersion agree on the sign, and span 0.11 eV, or 26% of r²SCAN+rVV10's value. RPBE, without dispersion, has the opposite sign to r²SCAN+rVV10.", "zero_point_term_to_add_eV": {"r²SCAN+rVV10": 0.01}}, {"quantity": "reaction energy", "definition": "The energy of the products apart less that of the reactants apart. It's negative where the step releases energy. The surface after was relaxed from this path's end, and may not be in its lowest form.", "eV": {"r²SCAN+rVV10": 0.3, "HSE06-D3(BJ)": 0.07, "rev-vdW-DF2": 0.35, "RPBE": 0.87}, "agreement": "The slab's 3 methods with dispersion agree on the sign, and span 0.28 eV, or 93% of r²SCAN+rVV10's value. RPBE, without dispersion, has the same sign as r²SCAN+rVV10.", "zero_point_term_to_add_eV": {"r²SCAN+rVV10": -0.03}}, {"quantity": "reaction energy before anything leaves", "definition": "The energy of the path's end less that of the reactants apart.", "eV": {"r²SCAN+rVV10": 0.04, "HSE06-D3(BJ)": -0.17, "rev-vdW-DF2": 0.15, "RPBE": 1.03}, "agreement": "The slab's 3 methods with dispersion disagree on the sign, and span 0.32 eV. RPBE, without dispersion, has the same sign as r²SCAN+rVV10.", "zero_point_term_to_add_eV": {"r²SCAN+rVV10": 0.01}}, {"quantity": "desorption energy of what leaves", "definition": "The energy of the products apart less that of the path's end. It includes the surface's relaxation afterwards, and no barrier to it was searched for.", "eV": {"r²SCAN+rVV10": 0.26, "HSE06-D3(BJ)": 0.25, "rev-vdW-DF2": 0.21, "RPBE": -0.17}, "agreement": "The slab's 3 methods with dispersion agree on the sign, and span 0.05 eV, or 19% of r²SCAN+rVV10's value. RPBE, without dispersion, has the opposite sign to r²SCAN+rVV10.", "zero_point_term_to_add_eV": {"r²SCAN+rVV10": -0.04}}], "rate_constants": {"about": "log₁₀ of rates in s⁻¹ over one saddle at one site, by harmonic transition-state theory. Each takes its method's energies, and r²SCAN+rVV10's quantum vibrations of the atoms that the zero-point terms cover, with those under 50 cm⁻¹ raised to that. The spread is that of the methods with dispersion. It isn't the whole error, since tunnelling, other paths, anharmonic motion and the other atoms' entropy are left out. None is given where a barrier is too low for the theory, or from a molecule that the method binds by under 3kT. They haven't been checked against measurements, and aren't rates of growth or etching.", "tables": [{"of": "From the gas over the saddle. It's for a free site and an ideal gas at 1 Torr, and holds while adsorbed molecules mostly desorb again. None is given where they would mostly fill the site.", "rates": [{"celsius": 100, "log10_per_second": {"r²SCAN+rVV10": -8.6, "HSE06-D3(BJ)": -7.4, "rev-vdW-DF2": -9.5, "RPBE": -20.7}, "spread_in_decades": 2.1}, {"celsius": 200, "log10_per_second": {"r²SCAN+rVV10": -6.6, "HSE06-D3(BJ)": -5.6, "rev-vdW-DF2": -7.3, "RPBE": -16.1}, "spread_in_decades": 1.7}, {"celsius": 300, "log10_per_second": {"r²SCAN+rVV10": -5.2, "HSE06-D3(BJ)": -4.4, "rev-vdW-DF2": -5.8, "RPBE": -13.1}, "spread_in_decades": 1.4}, {"celsius": 400, "log10_per_second": {"r²SCAN+rVV10": -4.2, "HSE06-D3(BJ)": -3.6, "rev-vdW-DF2": -4.7, "RPBE": -10.9}, "spread_in_decades": 1.1}]}, {"of": "From the adsorbed complex over the saddle. The molecule can desorb instead, so this doesn't rank gases by how readily they react.", "rates": [{"celsius": 100, "log10_per_second": {"r²SCAN+rVV10": -1.9, "HSE06-D3(BJ)": -0.8, "rev-vdW-DF2": -1.3, "RPBE": null}, "spread_in_decades": 1.1}, {"celsius": 200, "log10_per_second": {"r²SCAN+rVV10": 1.2, "HSE06-D3(BJ)": 2.0, "rev-vdW-DF2": 1.6, "RPBE": null}, "spread_in_decades": 0.8}, {"celsius": 300, "log10_per_second": {"r²SCAN+rVV10": 3.2, "HSE06-D3(BJ)": 3.9, "rev-vdW-DF2": 3.6, "RPBE": null}, "spread_in_decades": 0.7}, {"celsius": 400, "log10_per_second": {"r²SCAN+rVV10": 4.6, "HSE06-D3(BJ)": 5.2, "rev-vdW-DF2": 4.9, "RPBE": null}, "spread_in_decades": 0.6}]}, {"of": "Backwards from the path's end over the saddle. The molecule can desorb instead, so this doesn't rank gases by how readily they react.", "rates": [{"celsius": 100, "log10_per_second": {"r²SCAN+rVV10": 3.9, "HSE06-D3(BJ)": 2.2, "rev-vdW-DF2": 4.4, "RPBE": null}, "spread_in_decades": 2.2}, {"celsius": 200, "log10_per_second": {"r²SCAN+rVV10": 5.6, "HSE06-D3(BJ)": 4.3, "rev-vdW-DF2": 6.0, "RPBE": null}, "spread_in_decades": 1.7}, {"celsius": 300, "log10_per_second": {"r²SCAN+rVV10": 6.7, "HSE06-D3(BJ)": 5.6, "rev-vdW-DF2": 7.1, "RPBE": null}, "spread_in_decades": 1.5}, {"celsius": 400, "log10_per_second": {"r²SCAN+rVV10": 7.5, "HSE06-D3(BJ)": 6.6, "rev-vdW-DF2": null, "RPBE": null}}]}]}, "notes": ["A separate search over sites and conformers found no product of this equation alone that lies more than 0.05 eV below this path's.", "In HSE06-D3(BJ) the atoms' moments differ much from r²SCAN+rVV10's in the arriving gas, the saddle, the path's end, the adsorbed complex and the surface after the step."], "states": {"about": "All of these are r²SCAN+rVV10's, unless a key names another method. An atom's number is its place in the cell, and a bonded neighbour is any atom within about 1.3 times the sum of the covalent radii, which at a saddle can be a mere contact. Energies count from the surface before the step, with any arriving gas far away. An imaginary wavenumber is from DFT's curvature along a direction that the optimiser's model gave, so its size is a lower limit. Stiff vibrations are the harmonic ones above 1300 cm⁻¹, of the atoms around the reacting bonds alone. A slab's gap and edges are those of the whole thin slab at its k-points, surface states and underside included, so they aren't the material's own. Where a molecule has no bound empty level, its LUMO is a state of its box. The dipole is the whole cell's, and is positive where its positive end is on top.", "in_order": [{"state": "the surface before the step", "is": "a minimum", "stiff_vibrations_per_cm": [1534, 3525, 3625], "bonded_neighbours_Å": {"N134": "H140 1.01, H137 1.01, Si86 1.73"}, "bader_charges_e": {"N134": -1.57}, "gap_eV": {"r²SCAN+rVV10": 3.73, "HSE06-D3(BJ)": 4.21}, "band_edges_from_the_vacuum_eV": {"r²SCAN+rVV10": {"highest_filled": -4.25, "lowest_empty": -0.52}, "HSE06-D3(BJ)": {"highest_filled": -4.84, "lowest_empty": -0.63}}, "dipole_e_Å": 0.76}, {"state": "the arriving gas", "is": "a molecule of CoC₃NO₄", "lengths_Å": {"Co160–C165": 1.78}, "stiff_vibrations_per_cm": [1907, 2077, 2078, 2143], "bonded_neighbours_Å": {"Co160": "N167 1.64, C161 1.78, C165 1.78, C163 1.78", "C165": "O166 1.14, Co160 1.78"}, "bader_charges_e": {"Co160": 0.78, "C165": 1.01}, "homo_lumo_gap_eV": {"r²SCAN+rVV10": 3.35, "HSE06-D3(BJ)": 4.33}}, {"state": "the adsorbed complex", "is": "a minimum off the path, the lowest that was found with the gas whole, which may lie at another site", "energy_eV": -0.43, "lengths_Å": {"Co160–C165": 1.78, "O162–H138": 2.44, "O168–H154": 2.51}, "stiff_vibrations_per_cm": [1532, 1898, 2063, 2076, 2136, 3506, 3606], "bonded_neighbours_Å": {"H138": "N135 1.01", "H154": "N151 1.01", "Co160": "N167 1.64, C163 1.78, C165 1.78, C161 1.78", "O162": "C161 1.14", "C165": "O166 1.14, Co160 1.78", "O168": "N167 1.15"}, "bader_charges_e": {"H138": 0.38, "H154": 0.37, "Co160": 0.79, "O162": -1.2, "C165": 1.01, "O168": -0.43, "sum over the atoms from the gas": -0.03}, "gap_eV": {"r²SCAN+rVV10": 1.17, "HSE06-D3(BJ)": 2.44}, "dipole_e_Å": 0.64}, {"state": "the path's start", "is": "a minimum", "energy_eV": 0.38, "lengths_Å": {"Co160–N134": 2.19, "Co160–C165": 1.83}}, {"state": "the saddle", "is": "a saddle", "energy_eV": 0.67, "lengths_Å": {"Co160–N134": 2.17, "Co160–C165": 2.37}, "angles_deg": {"C165–Co160–N134": 81}, "imaginary_wavenumber_per_cm": 178, "stiff_vibrations_per_cm": [1592, 1741, 2006, 2039, 2087, 3440, 3518], "bonded_neighbours_Å": {"N134": "H140 1.02, H137 1.02, Si86 1.77, Co160 2.17", "Co160": "N167 1.70, N134 2.17, C161 1.74, C163 1.76, C165 2.37", "C165": "O166 1.14, Co160 2.37"}, "bader_charges_e": {"N134": -1.52, "Co160": 0.83, "C165": 1.07}, "gap_eV": {"r²SCAN+rVV10": 1.82, "HSE06-D3(BJ)": 3.02}, "dipole_e_Å": -0.03}, {"state": "the path's end", "is": "a minimum", "energy_eV": 0.04, "lengths_Å": {"Co160–N134": 2.06, "Co160–C165": 3.72}, "stiff_vibrations_per_cm": [1615, 1823, 1993, 2055, 2171, 3384, 3500], "bonded_neighbours_Å": {"N134": "H140 1.02, H137 1.02, Si86 1.77, Co160 2.06", "Co160": "N167 1.63, N134 2.06, C161 1.75, C163 1.76", "C165": "O166 1.13"}, "bader_charges_e": {"N134": -1.51, "Co160": 0.82, "C165": 1.19}, "gap_eV": {"r²SCAN+rVV10": 2.67, "HSE06-D3(BJ)": 3.89}, "dipole_e_Å": -0.11}, {"state": "the surface after the step", "is": "a minimum", "lengths_Å": {"Co160–N134": 2.06}, "stiff_vibrations_per_cm": [1609, 1820, 1994, 2058, 3360, 3513], "bonded_neighbours_Å": {"N134": "H140 1.02, H137 1.02, Si86 1.77, Co160 2.06", "Co160": "N167 1.63, N134 2.06, C161 1.75, C163 1.76"}, "bader_charges_e": {"N134": -1.5, "Co160": 0.82}, "gap_eV": {"r²SCAN+rVV10": 2.72, "HSE06-D3(BJ)": 3.93}, "band_edges_from_the_vacuum_eV": {"r²SCAN+rVV10": {"highest_filled": -5.28, "lowest_empty": -2.56}, "HSE06-D3(BJ)": {"highest_filled": -5.81, "lowest_empty": -1.88}}, "dipole_e_Å": -0.1}, {"state": "the leaving gas", "is": "a molecule of CO", "stiff_vibrations_per_cm": [2195], "bonded_neighbours_Å": {"C165": "O166 1.13"}, "bader_charges_e": {"C165": 1.21}, "homo_lumo_gap_eV": {"r²SCAN+rVV10": 7.82, "HSE06-D3(BJ)": 9.19}}]}, "structures": {"about": "Positions in Å of the reacting groups and the atoms that hold them, with the vacuum along +z. The slab is periodic in its plane, so two bonded atoms may be printed a cell apart. The minima and saddles are r²SCAN+rVV10's.", "the path's start": "Si86 1.55 9.83 13.00; N134 2.00 8.92 14.46; H137 1.44 8.07 14.49; H140 2.95 8.57 14.35; Co160 1.94 9.68 16.51; C161 1.80 11.30 17.15; O162 1.71 12.31 17.68; C163 1.86 8.42 17.74; O164 1.80 7.70 18.63; C165 3.77 9.77 16.53; O166 4.88 9.91 16.80; N167 0.10 9.59 16.25; O168 -0.73 9.85 17.03", "the saddle": "Si86 1.54 9.83 13.00; N134 1.94 8.92 14.47; H137 1.47 8.02 14.41; H140 2.93 8.68 14.48; Co160 1.72 9.72 16.47; C161 2.15 11.30 17.08; O162 2.36 12.30 17.60; C163 1.88 8.57 17.78; O164 1.90 7.93 18.74; C165 4.08 9.54 16.42; O166 4.88 9.78 17.20; N167 0.03 9.89 16.38; O168 -0.86 10.28 17.02", "the path's end": "Si86 1.52 9.84 12.99; N134 1.87 8.88 14.44; H137 1.52 7.94 14.25; H140 2.87 8.73 14.58; Co160 1.21 9.45 16.31; C161 2.58 10.35 16.90; O162 3.45 10.95 17.37; C163 1.33 7.89 17.11; O164 1.39 6.90 17.69; C165 4.47 7.69 15.95; O166 5.05 7.21 16.79; N167 -0.23 10.19 16.49; O168 -1.21 10.72 16.84"}, "notes_on_the_results": {"doubts": ["The path's start lies 0.81 eV above the adsorbed complex. No path up to it was converged, so a higher saddle may lie there. Or a much easier way may start from that complex."]}, "run_times": ["search for the step's paths with the learned potential PET-MAD and D3(BJ) (168 atoms): 8,938 s on 16 vCPUs (AMD EPYC).", "first guesses at the step's saddles with the learned potential PET-MAD and D3(BJ) (168 atoms): 747 s on 16 vCPUs (AMD EPYC).", "searches for saddles and their ends with a learned potential, and not DFT, 3 runs (168 atoms): 48 to 353 s each on one shared H100.", "turning groups about their bonds, with no energies: 4 s on 4 vCPUs (AMD EPYC).", "relaxations with a learned potential, and not DFT, 2 runs (166 to 168 atoms): 23 to 28 s each on one shared H100.", "checks of the proposed structures with the learned potential PET-MAD and D3(BJ), 2 runs (168 atoms): 66 to 1,921 s each on 8 vCPUs (AMD EPYC, Intel Xeon).", "r²SCAN+rVV10 relaxation in our DFT code, with the learned potential PET-MAD choosing the steps, 15 runs (159 to 168 atoms): 39 to 2,174 s each on 16 vCPUs (AMD EPYC, Intel Xeon).", "r²SCAN+rVV10 single point in our DFT code, with a search for lower electronic states, 13 runs (159 to 168 atoms): 52 to 590 s each on 16 vCPUs (AMD EPYC, AMD EPYC 9755, Intel Xeon).", "r²SCAN+rVV10 relaxation of a molecule in our DFT code, with the learned potential PET-MAD choosing the steps, 2 runs (2 to 9 atoms): 26 to 77 s each on 8 vCPUs (AMD EPYC, Intel Xeon).", "r²SCAN+rVV10 single point of a molecule in our DFT code, with a search for lower electronic states, 2 runs (2 to 9 atoms): 20 to 106 s each on 8 vCPUs (AMD EPYC, AMD EPYC 9755).", "r²SCAN+rVV10 search for saddles and their ends in our DFT code, with the learned potential PET-MAD choosing the steps (168 atoms): 3,493 s on 16 vCPUs (AMD EPYC).", "search for the lowest product with the learned potential PET-MAD and D3(BJ) (168 atoms): 785 s on 16 vCPUs (AMD EPYC).", "rev-vdW-DF2 single point of a molecule in our DFT code, with a search for lower electronic states, 2 runs (2 to 9 atoms): 10 to 40 s each on 8 vCPUs (AMD EPYC 9755).", "RPBE single point of a molecule in our DFT code, with a search for lower electronic states, 2 runs (2 to 9 atoms): 7 to 22 s each on 8 vCPUs (AMD EPYC 9755).", "HSE06-D3(BJ) single point of a molecule in our DFT code, with a search for lower electronic states (9 atoms): 13 s on one H100.", "HSE06-D3(BJ) single point of a molecule in our DFT code, with a search for lower electronic states (2 atoms): 12 s on 8 vCPUs (AMD EPYC 9755).", "rev-vdW-DF2 single point in our DFT code, with a search for lower electronic states (159 atoms): 59 s on 16 vCPUs (AMD EPYC).", "RPBE single point in our DFT code, with a search for lower electronic states (159 atoms): 32 s on 16 vCPUs (AMD EPYC).", "HSE06-D3(BJ) single point in our DFT code, with a search for lower electronic states (159 atoms): 16 s on one H200.", "rev-vdW-DF2 single points on 4 structures in our DFT code, with a search for lower electronic states (168 atoms): 922 s on 16 vCPUs (Intel Xeon Platinum 8259CL).", "RPBE single points on 4 structures in our DFT code, with a search for lower electronic states (168 atoms): 371 s on 16 vCPUs (AMD EPYC 9755).", "HSE06-D3(BJ) single points on 4 structures in our DFT code, with a search for lower electronic states (168 atoms): 93 s on one H100.", "r²SCAN+rVV10 force constants by finite differences in our DFT code, 5 runs (159 to 168 atoms): 377 to 3,068 s each on 16 vCPUs (AMD EPYC, Intel Xeon).", "r²SCAN+rVV10 force constants by finite differences in our DFT code, 2 runs (2 to 9 atoms): 41 to 407 s each on 8 vCPUs (AMD EPYC 9755)."]}